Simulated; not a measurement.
{"formula": "Mg3ZrPt4", "space_group": "Pmma", "property": "optical response and colour of a metal", "method": {"name": "r²SCAN", "program": "dft", "known_error": "In our tests on 21 metals, its reflectance near 633 nm missed the measured one by 4 percentage points in the median, but by 19 to 28 in copper, TiN and AuAl₂, and in an earlier test by 38 in VN."}, "notes": ["The spectrum is that of independent particles, without local fields or spin–orbit coupling. The free electrons' damping isn't calculated, but taken as 0.1 eV. The transitions between bands are smeared by 0.1 eV, and their lifetimes, which would smooth peaks and dips, are left out.", "A reflectance is a flat surface's at normal incidence, and the colour is that of its mirror reflection in daylight. They and ε are means over polarisations. The film is free-standing and has that mean ε, and the sunlight is AM1.5G. The sphere is far smaller than the wavelength, and a value for a range is a mean over photon energy.", "The lowest plasmon is taken as the first energy at which ε₁ rises through zero with an ε₂ under 2, or under 5 if that zero is sharp. The strongest peak of energy loss can lie far higher. Over 8 eV ε₁ often grazes zero, so the plasmon can be many eV wide, and another zero could have counted. Its energy hasn't been tested against measurement."], "structure": {"cell": {"a": 9.324, "b": 5.941, "c": 4.734}, "sites": [["Mg", "2a", 0, 0, 0], ["Mg", "2e", 0.25, 0, 0.4288], ["Mg", "2f", 0.25, 0.5, 0.4476], ["Zr", "2b", 0, 0.5, 0], ["Pt", "4h", 0, 0.2447, 0.5], ["Pt", "4k", 0.25, 0.2436, 0.9251]], "relaxed_in": "r²SCAN", "starting_structure": "a calculated one from the Alexandria database"}, "values": {"unscreened_plasma_energy_of_free_electrons_eV": 4.41, "least_unscreened_plasma_energy_over_polarisations_eV": 3.78, "polarisation_of_plasmon_and_onset": "along a", "lowest_plasmon_eV": 14.3, "interband_onset_eV": null, "reflectance_percent": {"450 nm": 56, "550 nm": 58, "633 nm": 59, "650 nm": 59}, "permittivity_at_633_nm": {"ε1": -4.5, "ε2": 20}, "interband_ε2": {"0.5 eV": 46, "0.75 eV": 56, "1 eV": 54, "1.25 eV": 37, "1.5 eV": 27, "2 eV": 20, "3 eV": 12, "5 eV": 6.9}, "plasmonic_quality_−ε1/ε2_at_633_nm": 0.22, "colour_CIELAB": {"L*": 81, "a*": -1, "b*": 2, "C*": 2}, "sunlight_absorbed_by_an_opaque_piece_percent": 37, "daylight_through_a_10_nm_film_percent": 22, "width_of_hyperbolic_range_eV": 0.0, "absorption_of_a_small_sphere_in_water_um2_per_um3": {"400 to 700 nm": 16, "700 to 1350 nm": 4.4}, "mean_interband_ε2_from_800_to_2500_nm": 45}, "ground_state": {"method": "r²SCAN", "program": "dft", "energy_above_hull_meV_per_atom": 7, "magnetic_order": "none"}, "notes_on_the_results": {"notes": ["The free electrons' plasma energy is 4.41 eV (4.8 along a, 3.8 along b and 4.6 along c). The plasmon is given for light polarised along a, where the crystal conducts best. That polarisation's ε₁ first rises through zero at 0.63 eV, but with an ε₂ of 40 that is too damped to count as a plasmon. The lowest zero that is sharp, or has little loss, is the plasmon at 14.30 eV.", "Up to 8 eV, the mean ε₂ of the transitions between bands has a local peak of 67 at 0.9 eV. For light polarised along a, the ε₂ of the transitions between bands is already over 1 at 0.3 eV, the lowest energy that is looked at, so no onset is given. A clear window, in which it stays under 1 just above the plasmon, is looked for only where the plasmon lies under 5 eV.", "At 633 nm, by axis, ε is −7.7 + 20i along a, 0.62 + 20i along b and −6.3 + 21i along c. Depending on the polarisation, it reflects 62% along a, 53% along b and 61% along c, a contrast of 9 points.", "The absorption of a small sphere of it in water has no strong, clear peak between 0.5 and 5 eV, but rises to 68 μm² per μm³ by 5 eV. The sphere's plasmon needs ε₁ near −3.5 and a small ε₂.", "From 0.63 eV to 0.89 eV, ε₁ is negative for one polarisation and positive for another, and that is the widest of several such stretches. But to count as hyperbolic it has to be larger in size than ε₂ in both, and no such range is 0.05 eV wide. Within that stretch it comes nearest at 0.67 eV, where ε is 10 + 43i along a, −14 + 65i along b and 5.7 + 44i along c."]}, "run_times": {"this_property": ["r²SCAN single point with independent-particle optics (16 atoms, 240 k-points, 120-point k-mesh for the optics, 245 bands, k·p interpolation between the k-points): 3.0 min on 4 vCPUs (AMD EPYC)."]}}